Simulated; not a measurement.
{"material": "amorphous Al₀.₉Ta₀.₁O₁.₆ on InAs", "family": "amorphous insulators on silicon, germanium and other cubic channels", "design": {"channel": "InAs", "host": "Al", "guest": "Ta", "share": 0.1, "nitrogen": 0}, "what": "one cell of amorphous Al₀.₉Ta₀.₁O₁.₆", "formula": "Al41Ta5O74", "method": "Quenched from the melt with the learned potential PET-MAD, which also gave the vibrations, and relaxed with its cell in r²SCAN (our DFT code). The gap with vibrations is from one snapshot, so its difference from the gap at rest is noisy. A gap is at Γ. It passes over one filled level for every 20 anions, and up to as many empty ones that are spread over fewer than ten atoms. Our DFT code is version 0.2.0, and VASP is version 6.6.1, in our patched build r10. PET-MAD gives forces in two ways, as the gradient of its energy and by a quicker direct prediction, which needn't agree with it. This cell was quenched with the gradient, and the glasses in the method's own check against measurements with the direct forces. The optical permittivity is from r²SCAN in VASP.", "check_against_measurements": {"summary": "This method failed its check, against internal photoemission from one group on 12 channels and photoemission from seven groups on silicon. Between channels, a change in the insulator's conduction edge over the channel's valence edge was 0.68 eV off (root mean square), where 0.5 was allowed and predicting no change gives 0.70. A change of insulator was 0.69 eV off for electrons, against 0.64, and 0.87 for holes, against 0.92. Without silica, both were about twice as far off as predicting no change. Against internal photoemission, the conduction edges of insulators other than silica lay 0.5 eV too low on silicon, on average, and 0.5 eV too high on germanium. Barriers for holes were 0.7 eV too high on average, and Al₂O₃'s and HfO₂'s on silicon 0.9 to 2.3 eV too high. Nine of the alloy channels weren't compared, SiGe among them. The channel's gap, which the barrier for electrons subtracts, is unchecked, as are the density, the permittivity and the bonds.", "properties": {}}, "caveats": ["By our own rule, a cell is partly crystallised if its cations' strongest Bragg peak is over half a perfect crystal's. Glassy ones have 0.15 to 0.4 of it, and some lie between.", "The hybrid's gaps of these glasses can miss those of real films by about 2 eV either way. Silica's is 9.9 eV against a measured 8.9 (Afanas'ev and Stesmans, 2000)."], "quench_ps": 14.4, "partly_crystallised": false, "density_g_cm3": 3.804, "optical_permittivity_zz": 2.873, "gap_ev": {"r2scan": 4.864, "hse06": 5.946, "dielectric_dependent_pbe0": 7.685, "dielectric_dependent_pbe0_with_vibrations": 7.229}, "cations": {"Al": {"anions_around": 4.415, "median_bond_angstrom": 1.8}, "Ta": {"anions_around": 5.8, "median_bond_angstrom": 2.013}}, "largest_force_left_ev_angstrom": 0.028, "structure_from_learned_potential": {"lattice_angstrom": [[11.232, 0.0, 0.0], [0.0, 11.232, 0.0], [0.0, 0.0, 11.232]], "sites_fractional": [["O", 0.1655, 0.4649, 0.028], ["O", 0.8898, 0.338, 0.9572], ["O", 0.3449, 0.336, 0.3651], ["O", 0.5931, 0.9342, 0.2422], ["Al", 0.9981, 0.4642, 0.3104], ["O", 0.2429, 0.8084, 0.724], ["Al", 0.1434, 0.6014, 0.521], ["O", 0.6334, 0.1806, 0.1985], ["Al", 0.1764, 0.344, 0.1228], ["O", 0.2688, 0.0511, 0.7343], ["O", 0.6207, 0.637, 0.652], ["O", 0.8335, 0.8215, 0.2959], ["Al", 0.6027, 0.1549, 0.8521], ["O", 0.1729, 0.7107, 0.1082], ["Al", 0.5311, 0.5134, 0.0626], ["O", 0.161, 0.4089, 0.5307], ["Al", 0.6985, 0.3446, 0.6922], ["Al", 0.1333, 0.0897, 0.8125], ["Al", 0.1476, 0.0718, 0.0956], ["Al", 0.1222, 0.8722, 0.6329], ["Ta", 0.4595, 0.6328, 0.5377], ["O", 0.7994, 0.0641, 0.3193], ["Al", 0.4181, 0.2837, 0.7165], ["Al", 0.7641, 0.5873, 0.593], ["O", 0.036, 0.9682, 0.1032], ["Al", 0.6342, 0.0687, 0.3237], ["Al", 0.6039, 0.3226, 0.2549], ["O", 0.7748, 0.2159, 0.486], ["Al", 0.1952, 0.3143, 0.4088], ["O", 0.8473, 0.1277, 0.1018], ["O", 0.2968, 0.6375, 0.5071], ["Al", 0.9566, 0.296, 0.8145], ["O", 0.4639, 0.456, 0.9286], ["O", 0.7564, 0.8261, 0.824], ["O", 0.2666, 0.5987, 0.8951], ["O", 0.8794, 0.6117, 0.6873], ["Al", 0.7899, 0.8869, 0.6808], ["Al", 0.5419, 0.9108, 0.5342], ["O", 0.0912, 0.2155, 0.7034], ["O", 0.0432, 0.9829, 0.7227], ["O", 0.6884, 0.4807, 0.0637], ["O", 0.2855, 0.3611, 0.7751], ["Al", 0.1351, 0.6152, 0.9903], ["Al", 0.6091, 0.7624, 0.767], ["O", 0.8634, 0.8377, 0.5551], ["O", 0.8138, 0.0388, 0.6714], ["O", 0.411, 0.602, 0.7067], ["O", 0.4124, 0.9639, 0.5991], ["O", 0.3073, 0.3025, 0.0335], ["O", 0.6344, 0.8727, 0.6531], ["O", 0.1444, 0.5825, 0.6815], ["Al", 0.9017, 0.1745, 0.3913], ["Ta", 0.3197, 0.7199, 0.1792], ["O", 0.6207, 0.819, 0.0363], ["O", 0.1866, 0.9624, 0.5235], ["O", 0.6745, 0.6622, 0.2102], ["O", 0.5733, 0.2765, 0.3998], ["O", 0.9228, 0.3411, 0.3846], ["O", 0.6326, 0.1905, 0.701], ["Ta", 0.4115, 0.9827, 0.1987], ["Al", 0.6933, 0.8131, 0.1879], ["Al", 0.0025, 0.5784, 0.7672], ["Ta", 0.927, 0.752, 0.4305], ["O", 0.0364, 0.4226, 0.7797], ["Al", 0.9499, 0.2067, 0.0245], ["O", 0.3414, 0.8437, 0.2881], ["Al", 0.7425, 0.3908, 0.9508], ["O", 0.2115, 0.1604, 0.4443], ["O", 0.086, 0.2207, 0.0957], ["O", 0.7197, 0.4176, 0.295], ["O", 0.6732, 0.0401, 0.936], ["O", 0.0391, 0.5908, 0.4011], ["O", 0.2203, 0.0837, 0.9522], ["O", 0.5693, 0.6562, 0.8781], ["O", 0.0218, 0.6519, 0.8984], ["O", 0.4473, 0.1848, 0.844], ["Al", 0.3579, 0.164, 0.976], ["Al", 0.4894, 0.7661, 0.9752], ["Al", 0.3022, 0.4372, 0.9272], ["Al", 0.7318, 0.8951, 0.9624], ["O", 0.3894, 0.2054, 0.58], ["O", 0.9154, 0.5227, 0.1964], ["O", 0.8094, 0.633, 0.4495], ["Al", 0.2892, 0.0745, 0.5727], ["Al", 0.7694, 0.3645, 0.4342], ["O", 0.504, 0.517, 0.4327], ["Al", 0.4132, 0.468, 0.3161], ["O", 0.509, 0.7741, 0.4711], ["Al", 0.763, 0.539, 0.1991], ["O", 0.5284, 0.3911, 0.6956], ["O", 0.7005, 0.4477, 0.8141], ["O", 0.3198, 0.5788, 0.2678], ["Al", 0.2681, 0.6523, 0.75], ["Al", 0.7093, 0.1159, 0.5839], ["O", 0.4456, 0.6448, 0.0789], ["Al", 0.4333, 0.2188, 0.4254], ["O", 0.4693, 0.847, 0.8284], ["O", 0.6269, 0.03, 0.4816], ["Ta", 0.9182, 0.9686, 0.2241], ["O", 0.0713, 0.7512, 0.5451], ["O", 0.3874, 0.8527, 0.0708], ["O", 0.8509, 0.2626, 0.7087], ["O", 0.8084, 0.8995, 0.0991], ["Al", 0.0967, 0.0384, 0.4153], ["O", 0.2597, 0.054, 0.1989], ["O", 0.6611, 0.2555, 0.9613], ["O", 0.9825, 0.106, 0.5092], ["Al", 0.1511, 0.3687, 0.6841], ["O", 0.1335, 0.3789, 0.2741], ["Al", 0.9548, 0.1155, 0.6613], ["Al", 0.698, 0.1383, 0.0639], ["O", 0.0151, 0.1112, 0.293], ["O", 0.9963, 0.1534, 0.8839], ["O", 0.4547, 0.0832, 0.0669], ["Al", 0.3585, 0.9177, 0.741], ["O", 0.0234, 0.8996, 0.3526], ["O", 0.4553, 0.0858, 0.3382], ["O", 0.4976, 0.4209, 0.1908], ["O", 0.7351, 0.4348, 0.5671], ["Al", 0.5411, 0.5209, 0.7935]]}, "structure_after_r2scan": {"lattice_angstrom": [[11.495, 0.396, -0.05], [0.396, 10.985, -0.011], [-0.05, -0.011, 11.057]], "sites_fractional": [["O", 0.1536, 0.4754, 0.0186], ["O", 0.9012, 0.3526, 0.9445], ["O", 0.3434, 0.3286, 0.3616], ["O", 0.5862, 0.9365, 0.2649], ["Al", 0.9933, 0.4629, 0.3142], ["O", 0.2513, 0.8112, 0.7228], ["Al", 0.1491, 0.6016, 0.5149], ["O", 0.6425, 0.1638, 0.182], ["Al", 0.1702, 0.352, 0.1161], ["O", 0.2738, 0.0555, 0.7226], ["O", 0.6136, 0.626, 0.6546], ["O", 0.8396, 0.8207, 0.27], ["Al", 0.6033, 0.163, 0.854], ["O", 0.1693, 0.7263, 0.1047], ["Al", 0.5296, 0.5015, 0.0591], ["O", 0.1654, 0.4235, 0.5254], ["Al", 0.7025, 0.3376, 0.69], ["Al", 0.144, 0.1014, 0.804], ["Al", 0.1507, 0.0682, 0.0874], ["Al", 0.1339, 0.8746, 0.6262], ["Ta", 0.4585, 0.624, 0.5361], ["O", 0.8052, 0.0669, 0.3249], ["Al", 0.4149, 0.2911, 0.7163], ["Al", 0.7593, 0.6003, 0.5899], ["O", 0.0364, 0.9737, 0.0924], ["Al", 0.6476, 0.0735, 0.3261], ["Al", 0.6103, 0.3061, 0.2457], ["O", 0.7686, 0.2179, 0.4935], ["Al", 0.1966, 0.3173, 0.4074], ["O", 0.8639, 0.1533, 0.108], ["O", 0.2975, 0.6374, 0.5056], ["Al", 0.9663, 0.3058, 0.7968], ["O", 0.4628, 0.4514, 0.925], ["O", 0.7463, 0.815, 0.8336], ["O", 0.2667, 0.6093, 0.9007], ["O", 0.8598, 0.6721, 0.6864], ["Al", 0.7992, 0.8487, 0.6811], ["Al", 0.5504, 0.9002, 0.5269], ["O", 0.1064, 0.2472, 0.7238], ["O", 0.0587, 0.9861, 0.722], ["O", 0.6854, 0.4755, 0.069], ["O", 0.2862, 0.381, 0.7733], ["Al", 0.1311, 0.6326, 0.9845], ["Al", 0.6079, 0.7584, 0.7711], ["O", 0.8567, 0.8506, 0.5304], ["O", 0.8133, 0.0125, 0.6837], ["O", 0.4118, 0.6037, 0.709], ["O", 0.4235, 0.9526, 0.6005], ["O", 0.3046, 0.3109, 0.0338], ["O", 0.6465, 0.8485, 0.6433], ["O", 0.1471, 0.5846, 0.6843], ["Al", 0.9009, 0.1716, 0.4024], ["Ta", 0.3163, 0.7191, 0.1743], ["O", 0.6271, 0.8103, 0.0529], ["O", 0.199, 0.9533, 0.5114], ["O", 0.6671, 0.6612, 0.2394], ["O", 0.5694, 0.2276, 0.3753], ["O", 0.9267, 0.3412, 0.397], ["O", 0.6402, 0.1868, 0.7023], ["Ta", 0.3977, 0.9803, 0.2224], ["Al", 0.6842, 0.8114, 0.2078], ["Al", 0.9916, 0.6095, 0.7546], ["Ta", 0.9297, 0.7554, 0.4171], ["O", 0.0023, 0.4496, 0.7436], ["Al", 0.9583, 0.2162, 0.0147], ["O", 0.3386, 0.8299, 0.2972], ["Al", 0.7504, 0.389, 0.9508], ["O", 0.1958, 0.1661, 0.4534], ["O", 0.0917, 0.2247, 0.0876], ["O", 0.7121, 0.4036, 0.3033], ["O", 0.6547, 0.0354, 0.9332], ["O", 0.0423, 0.5947, 0.3941], ["O", 0.23, 0.0847, 0.9483], ["O", 0.5709, 0.6506, 0.8841], ["O", 0.022, 0.6792, 0.887], ["O", 0.4493, 0.1925, 0.8501], ["Al", 0.3594, 0.1655, 0.9802], ["Al", 0.4963, 0.7653, 0.9857], ["Al", 0.3031, 0.444, 0.9281], ["Al", 0.7188, 0.8914, 0.9666], ["O", 0.3895, 0.2071, 0.5818], ["O", 0.9005, 0.5141, 0.2018], ["O", 0.8193, 0.6307, 0.4483], ["Al", 0.3015, 0.0669, 0.5544], ["Al", 0.7806, 0.3706, 0.4425], ["O", 0.4981, 0.4978, 0.4309], ["Al", 0.4092, 0.458, 0.3097], ["O", 0.5112, 0.7608, 0.4664], ["Al", 0.7512, 0.5317, 0.2096], ["O", 0.528, 0.3885, 0.6895], ["O", 0.6971, 0.4433, 0.8133], ["O", 0.3118, 0.5695, 0.2559], ["Al", 0.2701, 0.653, 0.7502], ["Al", 0.7145, 0.1011, 0.5878], ["O", 0.4507, 0.6411, 0.0831], ["Al", 0.433, 0.2104, 0.4296], ["O", 0.4755, 0.851, 0.8352], ["O", 0.6321, 0.0228, 0.4835], ["Ta", 0.9227, 0.9789, 0.2145], ["O", 0.0686, 0.7541, 0.5477], ["O", 0.3896, 0.8548, 0.0793], ["O", 0.8557, 0.2482, 0.7085], ["O", 0.7892, 0.9511, 0.0943], ["Al", 0.0984, 0.0398, 0.4164], ["O", 0.2406, 0.0406, 0.2109], ["O", 0.6847, 0.2489, 0.9569], ["O", 0.9799, 0.0961, 0.5218], ["Al", 0.1486, 0.3989, 0.6854], ["O", 0.1291, 0.3802, 0.2713], ["Al", 0.9399, 0.095, 0.6778], ["Al", 0.7255, 0.1166, 0.0581], ["O", 0.0109, 0.1138, 0.2968], ["O", 0.999, 0.1497, 0.8745], ["O", 0.434, 0.0894, 0.0982], ["Al", 0.3638, 0.9179, 0.741], ["O", 0.0226, 0.8961, 0.3452], ["O", 0.4059, 0.0622, 0.3813], ["O", 0.4993, 0.4083, 0.1873], ["O", 0.7474, 0.442, 0.5771], ["Al", 0.5418, 0.5187, 0.7914]]}, "run_times": ["r²SCAN and HSE06 on the channel's crystal in our DFT code (8 atoms): 52 s on 16 vCPUs (AMD EPYC).", "melt and quench of the insulator on the channel with PET-MAD, 10 runs (282 atoms): 761 to 1,756 s each on 16 vCPUs (AMD EPYC, Intel Xeon).", "r²SCAN relaxation of the stack in our DFT code, 10 runs (282 atoms): 248 to 1,060 s each on 16 vCPUs (AMD EPYC, Intel Xeon).", "melt, quench and vibrations of the glass with PET-MAD, on its energy's gradient, 6 runs (120 atoms): 2,343 to 4,882 s each on 4 vCPUs (AMD EPYC, Intel Xeon).", "r²SCAN relaxation of the glass in our DFT code, 6 runs (120 atoms): 90 to 386 s each on 16 vCPUs (AMD EPYC, Intel Xeon).", "levels of the glass in our DFT code, once with HSE06 and twice with dielectric-dependent PBE0, 6 runs (120 atoms): 142 to 368 s each on 16 vCPUs (AMD EPYC)."]}